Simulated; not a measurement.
{"formula": "ZrNb2Te6", "space_group": "C2/m", "property": "orbital make-up of the electronic states", "method": {"name": "r²SCAN+rVV10, with Löwdin's projections of the states", "program": "our DFT code", "known_error": "In our tests on 61 crystals, our DFT code and VASP agreed within 0.05 eV on a centre and 1 point on a share nine times in ten, but another choice of orbitals often changes a share by 10 to 60% of itself, and typically moves a centre by 0.1 eV, or by 0.3 for an early metal's d and 0.7 for a metal's p."}, "notes": ["Our DFT code projects the states on free atoms' orbitals, made orthogonal by Löwdin's method, and our own script averages over energy, so counts and shares are approximate.", "A shell's centre is the mean energy of the middle 80% of its filled states, over all its element's atoms, and its marks are the means around their 10% and 90% points. Its count includes its share of the bonds, so a formally empty shell has one too.", "Energies are from the Fermi level, and states are counted down to −17 eV. A shell may have gaps between its marks, so its centre is a mean and needn't be a level. Weight in a distant band can pull a mark far out, and the centre too.", "Densities of states are of both spins, and are converged to about 5%, except beside narrow peaks and in dips. Those at the Fermi level are averaged over about 0.1 eV, so beside a steep edge they take in its tail.", "The rest of the states lies in shells that aren't named, such as most elements' outer s, or in no orbital, as between the atoms. Most metals' empty p shells aren't projected on, so their neighbours' counts and shares take in part of that weight.", "These states are calculated without spin–orbit coupling, which would split Te 5p."], "caution": "The crystal's structure or ground state is in some doubt; see the notes after the results.", "structure": {"cell": {"a": 14.952, "b": 3.741, "c": 9.527, "beta": 108.56}, "sites": [["Zr", "2a", 0, 0, 0], ["Nb", "4i", 0.3534, 0, 0.6986], ["Te", "4i", 0.0116, 0, 0.3123], ["Te", "4i", 0.2984, 0, 0.3764], ["Te", "4i", 0.3492, 0, 0.9816]], "relaxed_in": "r²SCAN+rVV10", "starting_structure": "a calculated one, made by putting other elements into a structure from the Materials Project or the Crystallography Open Database and relaxing it with the learned potential PET-OMat"}, "values": {"filled_shells": {"Zr 4d": {"electrons_per_atom": 3.1, "centre_eV": -2.4, "lower_mark_eV": null, "upper_mark_eV": -0.4}, "Nb 4d": {"electrons_per_atom": 4.2, "centre_eV": -2.47, "lower_mark_eV": null, "upper_mark_eV": -0.4}, "Te 5s": {"electrons_per_atom": 1.8, "centre_eV": -11.23, "lower_mark_eV": -12.0, "upper_mark_eV": -7.9}, "Te 5p": {"electrons_per_atom": 4.2, "centre_eV": -2.88, "lower_mark_eV": -4.7, "upper_mark_eV": -1.1}}, "states_at_the_fermi_level_per_eV_per_atom": 0.27, "mean_states_per_eV_per_atom_in_ranges_from_the_fermi_level": {"−1.5 to 0 eV": 0.56, "−0.3 to 0 eV": 0.51, "0 to 0.3 eV": 0.38, "0 to 1.5 eV": 0.53}, "shares_at_the_fermi_level_percent": {"Te 5p": 42, "Nb 4d": 39, "Zr 4d": 14, "Te 5s": 2, "the rest": 3}, "states_at_the_fermi_level_per_eV_per_atom_of_its_element": {"Zr 4d": 0.33, "Nb 4d": 0.47, "Te 5s": 0.006, "Te 5p": 0.17}}, "ground_state": {"method": "r²SCAN+rVV10", "program": "our DFT code", "energy_above_hull_meV_per_atom": 58, "magnetic_order": "antiferromagnetic"}, "notes_on_the_results": {"notes": ["Part of Zr 4d lies far down, among the s bands, which pull its lower mark down to −7.2 eV, so that isn't given as a value.", "Part of Nb 4d lies far down, among the s bands, which pull its lower mark down to −6.7 eV, so that isn't given as a value.", "Within 1.5 eV of the Fermi level the density of states, per eV and atom and averaged over about 0.1 eV, is highest (0.90) at +0.90 eV. It stays above half of that from +0.53 to +1.28 eV. Within 1.5 eV of the Fermi level it is lowest (0.27) at the Fermi level.", "The remaining notes are on the crystal's structure and ground state.", "Only some starts reach its moments, and DFT often gives such a metal moments that the real one lacks, so this one's may not be real."]}, "run_times": {"this_property": ["Our DFT code, r²SCAN+rVV10 single point with density of states (18 atoms, 100 k-points, 720-point k-mesh for the density of states, spin-polarised): 3.9 min on 16 vCPUs (AMD EPYC)."]}}